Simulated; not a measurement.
{"formula": "Li4SbS4", "space_group": "Cmcm", "property": "Mössbauer parameters", "of": {"nucleus": "121Sb"}, "method": {"name": "r²SCAN", "program": "dft", "known_error": "In our tests its isomer shifts missed 16 measured ones by 0.5 mm/s on average, and its quadrupole couplings missed 83 measured ones of various elements, three of them Sb's, by 10% in the median."}, "notes": ["The parameters are for atoms at rest. Velocities are for the γ ray of 37.13 keV. The coupling is eQVzz, for the ground level's tabulated quadrupole moment Q of −543 mb (Stone, IAEA, INDC(NDS)-0833, 2021).", "The hyperfine field rests on the calculated magnetic order, leaves out its orbital and dipolar parts, and isn't given as a value. At Sb in Pd₂MnSb it was 15% too large (Phys. Rev. C 13, OSTI 7362589).", "The isomer shift is against InSb, from the density at the nucleus by a straight line that is fitted to the measured shifts of 16 sites. In our tests that line put InSb itself at +0.47 mm/s, and not at zero. How well it ranks similar crystals hasn't been tested.", "Spin–orbit coupling is left out, which can move the gradients at and beside Sb. In our tests it moved some heavy elements' by next to nothing, and Bi's in Bi₂Se₃ by over half.", "The gradients are those of the magnetic state, whose order, uneven filling of the orbitals or slight distortion can give a site a gradient or an asymmetry that the structure's symmetry forbids.", "The remaining notes are on the crystal's structure and ground state.", "r²SCAN can choose the wrong magnetic order, or give one to a crystal that really has none."], "caution": "The crystal's structure or ground state is in some doubt; see the notes after the results.", "structure": {"cell": {"a": 10.613, "b": 8.804, "c": 7.809}, "sites": [["Li", "8e", 0.1517, 0, 0], ["Li", "8g", 0.1534, 0.2753, 0.25], ["Sb", "4c", 0, 0.6292, 0.25], ["S", "8f", 0, 0.2139, 0.0052], ["S", "8g", 0.2276, 0.5362, 0.25]], "relaxed_in": "r²SCAN", "starting_structure": "a calculated one from the Alexandria database"}, "values": {"sites": {"Sb": {"isomer_shift_mm_per_s": -2.57, "quadrupole_coupling_mm_per_s": -1.63, "Vzz_1e21_V_per_m2": 3.72, "asymmetry": 0.63, "Vzz_axis": "along a", "contact_hyperfine_field_T": null}}}, "ground_state": {"method": "r²SCAN", "program": "dft", "energy_above_hull_meV_per_atom": 86, "magnetic_order": "antiferromagnetic"}, "notes_on_the_results": {"notes": ["At Sb the calculation gives a contact hyperfine field of size 291.4 T.", "By Löwdin's projections, Sb's valence shell holds 1.63 s and 2.39 p electrons, of which the p orbital along the axis of Vzz holds 0.79 electrons, and the two across it 0.80 each on average. These counts move charge from anions to cations, so they compare only between sites with like neighbours, and to about 0.03 electron. In our tests an imbalance of under 0.2 electron followed the gradient poorly. In a few test crystals an s electron was worth about −19 mm/s of shift, and a p electron +1.", "The remaining notes are on the crystal's structure and ground state.", "In r²SCAN, a gap as narrow as this crystal's is often half the real one, or less."]}, "run_times": {"this_property": ["r²SCAN single point with electric field gradients (18 atoms, 128 k-points, spin-polarised): 38 s on 16 vCPUs (Intel Xeon).", "r²SCAN single point (18 atoms, 128 k-points, spin-polarised): 48 s on 16 vCPUs (Intel Xeon).", "Together these used 23 vCPU-minutes."]}}